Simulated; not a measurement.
{"formula": "NaCdSb", "space_group": "Pnma", "property": "refractive index and optical absorption", "method": {"name": "r²SCAN+rVV10 by independent particles, moved to HSE06's gap, without excitons, local fields, phonons or spin–orbit coupling", "program": "dft", "known_error": "In our tests on 54 crystals with direct gaps over 1.2 eV, it missed the refractive index measured below the gap by 3% on average, while Abbe numbers were about a quarter too high, and absorption near the edge was often only half the measured."}, "notes": ["If p, d or f levels of Sb form a band edge, spin–orbit coupling mixes them, which can brighten a weak or forbidden transition, though not one that parity forbids, and can shrink the spread between polarisations.", "The remaining notes are on the crystal's structure and ground state.", "A real form can lie above another if it is made at high pressure or temperature. DFT can also misrank two forms, as r²SCAN puts rutile above anatase, and hcp Co above bcc.", "The ground state's two gaps alone don't show whether spin–orbit coupling has inverted the bands.", "With spin–orbit coupling a gap in r²SCAN+rVV10 is usually too narrow, unless the bands are inverted, so it needn't be nearer the real one than the gap without."], "caution": "Some of these results are doubtful; see the notes after them.", "structure": {"cell": {"a": 7.922, "b": 4.71, "c": 8.49}, "sites": [["Na", "4c", 0.0148, 0.25, 0.1806], ["Cd", "4c", 0.1495, 0.25, 0.5761], ["Sb", "4c", 0.2747, 0.25, 0.8943]], "relaxed_in": "r²SCAN+rVV10", "starting_structure": "a calculated one from the Materials Project"}, "values": {"refractive_index_at_long_wavelengths": 3.62, "electronic_permittivity": 13.1, "refractive_index_at_589_nm": 4.24, "refractive_index_at_589_nm_by_polarisation": {"along a": 4.43, "along b": 3.86, "along c": 4.4}, "birefringence_at_long_wavelengths": 0.339, "birefringence_at_589_nm": 0.57, "abbe_number": null, "onset_of_direct_absorption_at_1_per_μm_eV": 0.9, "onset_above_band_gap_eV": 0.28, "onset_of_direct_absorption_at_10_per_μm_eV": 1.51, "direct_absorption_at_589_nm_per_μm": 18, "efficiency_of_an_ideal_solar_cell_0.5_μm_thick_by_direct_absorption_percent": 16.7}, "ground_state": {"method": "r²SCAN+rVV10", "program": "dft", "energy_above_hull_meV_per_atom": 10, "magnetic_order": "none"}, "notes_on_the_results": {"notes": ["Every transition is moved up by 0.23 eV, which makes the least direct gap 0.62 eV, as in HSE06. That is also its band gap.", "The transition across r²SCAN+rVV10's least direct gap, at Γ, is forbidden or nearly so: its Kane energy 2|p|²/m is under 0.01 eV. The first transition at that point whose mean Kane energy is 1 eV or more lies 0.18 eV higher.", "Some polarisation reaches 1 per μm at 0.85 eV, and at 0.96 eV all of them do, a spread of 0.11 eV. By axis, it is first reached at 0.85 eV along a, 0.86 eV along b and 0.96 eV along c.", "Up to 8 eV, the mean ε₂, smoothed, has a peak of 23 at 3.4 eV.", "Light of 589 nm lies above the direct gap, so the index there is the real part of a complex one, which we haven't tested and which can change fast with the wavelength. The mean index rises by 0.4152 from 656 to 486 nm, for an Abbe number of 7.8, which doesn't count, since the crystal absorbs at or near those wavelengths.", "Sunlight (AM1.5G) offers 61.4 mA/cm² above the band gap of 0.62 eV, of which a film 500 nm thick on a mirror, with no reflection at its front, absorbs 52.1. With only the radiative loss of a perfect absorber with that gap, a film's efficiency would be 16.7%.", "Spin–orbit coupling, which is left out, narrows the least direct gap by 0.20 eV, and may move the onsets by as much. A solar cell's efficiency could be far from this one.", "The onsets share the error of HSE06's gap. In our tests on 27 semiconductors to which it gave under 1 eV, HSE06 missed the measured gap by 0.2 eV on average.", "The remaining notes are on the crystal's structure and ground state.", "The crystal lies 10 meV per atom above another structure of this formula, one from our own calculations in space group P6_3mc.", "In r²SCAN+rVV10, a gap as narrow as this crystal's is often half the real one, or less."]}, "run_times": {"this_property": ["HSE06 single point with band energies (12 atoms, 54 k-points, bands at 3 k-points): 47 s on 16 vCPUs (AMD EPYC).", "r²SCAN+rVV10 single point with independent-particle optics, 2 runs (12 atoms, 108 k-points): 38 s (1 k-point for the optics, 16 empty bands) and 11 min (58 empty bands) on 4 vCPUs (AMD EPYC).", "Together these used 59 vCPU-minutes."]}}